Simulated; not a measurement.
{"formula": "MgMn5Cr(PO4)6", "space_group": "P1", "property": "band gap and magnetic moments under pressure", "method": {"name": "r²SCAN+U (U = 1.7 eV on Mn and 1 eV on Cr), from cells of slightly less and more volume with the shape and atoms relaxed, at 0 K", "program": "dft", "known_error": "In our tests of r²SCAN on nine mostly stiff crystals without moments, the gap's dE/d ln V was on average 1.0 eV from the measured one and its dE/dP 7 meV per GPa, though a soft crystal's error per GPa can be many times that, and those tests say nothing of a magnet's slopes."}, "notes": ["The remaining notes are on the crystal's structure and ground state.", "In our tests on oxides, the gap in r²SCAN with a U missed measured ones by 0.5 eV on average, and was about as often too wide as too narrow.", "r²SCAN+U can choose the wrong magnetic order, or give one to a crystal that really has none."], "caution": "Some of these results are doubtful; see the notes after them.", "structure": {"cell": {"a": 8.319, "b": 8.613, "c": 8.599, "alpha": 60.48, "beta": 60.38, "gamma": 87.64}, "sites": [["Mg", "1a", -0.0012, 0.0026, -0.0065], ["Mn", "1a", 0.1919, 0.7808, 0.21], ["Mn", "1a", 0.2598, 0.1632, 0.4617], ["Mn", "1a", 0.3196, 0.4906, 0.7919], ["Mn", "1a", 0.7417, 0.6057, 0.5185], ["Mn", "1a", 0.8035, 0.9692, 0.7966], ["Cr", "1a", 0.6782, 0.281, 0.2157], ["P", "1a", 0.0082, 0.0964, 0.2954], ["P", "1a", 0.4763, 0.1731, 0.71], ["P", "1a", 0.5044, 0.5909, -0.0078], ["P", "1a", 0.526, 0.8964, 0.2776], ["P", "1a", 1.009, 0.393, 0.7107], ["P", "1a", 0.9893, 0.666, 0.0135], ["O", "1a", -0.0057, 0.8621, 0.8434], ["O", "1a", 0.0436, 0.2151, 0.704], ["O", "1a", 0.0115, 0.0674, 0.487], ["O", "1a", 0.1832, 0.2474, 0.0947], ["O", "1a", 0.1764, 0.635, 0.8881], ["O", "1a", 0.1932, 0.4827, 0.6669], ["O", "1a", 0.2779, 0.0418, 0.9013], ["O", "1a", 0.3271, 0.6507, 0.0941], ["O", "1a", 0.3609, 0.8425, 0.2679], ["O", "1a", 0.4828, 0.4021, 0.1751], ["O", "1a", 0.4843, 0.2022, 0.5147], ["O", "1a", 0.4953, 0.061, 0.3065], ["O", "1a", 0.5052, 0.3643, 0.6818], ["O", "1a", 0.5114, 0.5621, 0.8249], ["O", "1a", 0.5429, 0.7384, 0.4534], ["O", "1a", 0.6374, 0.0966, 0.732], ["O", "1a", 0.6914, 0.7284, 0.8741], ["O", "1a", 0.7213, 0.9594, 0.0658], ["O", "1a", 0.8196, 0.1268, 0.3174], ["O", "1a", 0.8364, 0.3332, 0.9288], ["O", "1a", 0.8128, 0.5104, 0.1472], ["O", "1a", 0.9773, 0.5279, 0.534], ["O", "1a", 0.986, 0.7167, 0.1688], ["O", "1a", 1.004, 0.909, 0.3028]], "relaxed_in": "r²SCAN+U (U = 1.7 eV on Mn and 1 eV on Cr)", "starting_structure": "a calculated one from the Materials Project"}, "values": {"gap_slope_with_pressure_meV_per_GPa": null, "gap_slope_with_log_volume_eV": null, "least_direct_gap_slope_with_log_volume_eV": null, "log_moment_slope_with_log_volume": null, "hydrostatic_bulk_modulus_GPa": null}, "ground_state": {"method": "r²SCAN+U", "program": "dft", "energy_above_hull_meV_per_atom": 47, "band_gap_eV": 1.02, "magnetic_order": "ferrimagnetic"}, "notes_on_the_results": {"notes": ["Under pressure the structure rearranges, with atoms moving by up to 0.66 Å, so the numbers that follow may be far off, and don't count as results. With 2% less and more volume (steps of 0.02 in ln V), and the shape and atoms relaxed, in the same magnetic order, the pressure changes by +0.09 and −2.46 GPa, which is a bulk modulus of 63.6 GPa. Each 1% of volume changes a by −0.05%, b by 0.41% and c by 0.36%, and the angles too. The r²SCAN+U gap changes by +258 meV when squeezed and by −80 meV when stretched. Those make no single slope. The squeezed side alone gives a dE/d ln V of −12.91 eV and the stretched side −4.02, and neither counts as a result. The least direct gap changes by +250 meV when squeezed and by −63 meV when stretched. Those make no single slope. The squeezed side alone gives a dE/d ln V of −12.49 eV and the stretched side −3.14, and neither counts as a result. The integral of the spin density's size, which is 0.69 μB per atom, changes by −0.06% when squeezed and by +0.23% when stretched, so d ln m/d ln V is 0.07. The net moment doesn't change.", "Its elastic constants didn't settle whether the structure is mechanically stable, and these results are for it with its symmetry kept."]}, "run_times": {"this_property": ["r²SCAN+U relaxation in a fixed cell, 11 runs (37 atoms, 5×5×5 k-mesh, spin-polarised): from 1.8 min (1 step) to 20 min (8 steps) on 16 vCPUs, summing to 2.1 h.", "r²SCAN+U single point with band energies, 3 runs (37 atoms, 5×5×5 k-mesh, spin-polarised): from 77 s (bands at 52 k-points) to 93 s (bands at 53 k-points) on 16 vCPUs (AMD EPYC), summing to 4.2 min.", "Together these used 35 vCPU-hours."]}}